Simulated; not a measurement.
{"title": "The residual resistivity of NiSi2 (fluorite) with B on sites of Si, 5.8 for each 100 of all its sites, which is 9% of its Si sites", "composition, at.%": {"Ni": 33.3, "Si": 60.9, "B": 5.8}, "the perfect crystal": "NiSi2 (fluorite), Fm-3m (225)", "series": ["The residual resistivity of NiSi2 (fluorite) with B on sites of Si", "The residual resistivity of NiSi2 (fluorite) with defects, about 6 for each 100 of all the crystal's sites", "The residual resistivity of silicides with B on sites of Si, about 6 for each 100 of all the crystal's sites"], "method": "The Kubo–Greenwood formula, summed by our own script on the levels and velocities of plane-wave PAW DFT in VASP 6.6.1, in r²SCAN, PBEsol and LDA, all on structures that PBEsol relaxed at 520 eV on 2×2×2 k-points. Each method has one self-consistent run on each cell, on 8 other inequivalent k-points, at 400 eV, with a Gaussian smearing of 0.1 eV and the PBE PAW datasets B, Si and Ni. These cells have no spin, since PBEsol, begun with parallel moments, had kept none over 0.15 μB by the end of its relaxation, though its iterations can lose weak ones. A periodic cell conducts perfectly by itself, so each one's conductivity, as a mean over directions, was summed with an added scattering rate η of 0.1 to 0.5 eV (a Lorentzian's half width), and fitted to 1/(ρ + aη) + cη. The result is the cells' mean ρ, and the extrapolation is our own. The atoms are at rest, so it leaves out phonons, as well as grain boundaries, surfaces, spin–orbit coupling and localisation beyond the cell.", "structures found by": "Three supercells of different shapes each had 69 Ni and 138 Si sites. In each, 12 random Si atoms were replaced by B. Each cell was shaken and relaxed on the learned potential PET-MAD, and PBEsol then relaxed its atoms and its cell. The disorder is frozen in, and wasn't annealed. We didn't calculate whether the crystal would hold so much, or would hold it in this form, so a real film may instead have other defects, clusters or a second phase.", "our tests": "We compared about 680 of our results with about 3 defects for each 100 sites, in PBEsol, with the dilute limit by another method and program, which they needn't match exactly. In hosts with ample carriers, about 530 defects with no spin gave a median of 0.99 times that limit, with four fifths between 0.78 and 1.22 times, and all between 0.3 and 2.5. Another 70 weak scatterers, whose limit is under 5 µΩ·cm, gave 0.8 to 2.3 times, and 34 that were run with spin 0.2 to 1.9. In semimetals and other hosts with few carriers, 46 gave 0.1 to 3.3 times. That leaves out the cases that we call unresolved and ten whose guests lay in another place, and no larger amount was compared. The functionals share these errors, so their spread is no bound on them.", "lab check": "This method narrowly passed its lab check on crystals. r²SCAN (or PBEsol, for three with moments) was off by a factor of 1.32 on average, where our limit for passing is 1.35, against the measured residual resistivities of 21 crystals with 2 to 26% of vacancies or solutes. It gave 0.6 to 1.3 times the measured value, but 3.5 times for one nitride whose perfect crystal is unstable. It put in the right order all ten pairs that differ only in amount, and whose measured values differ by over 20%. None had interstitials or exchanged atoms, and none was of NiAl, TiN, Ru, Mo, Rh or Ir.", "doubts": ["The perfect crystal should give zero, but gives 1.5 µΩ·cm in r²SCAN, 0.89 µΩ·cm in PBEsol and 0.79 µΩ·cm in LDA, as the fit can take low transitions between a crystal's own bands for scattering. This value may be too high by about as much.", "Some of these results are doubtful; see the notes after them."], "the methods' range, as % of their mean": 13, "each element's rough share of the states at the Fermi level within the atoms' spheres, in r²SCAN, %": {"Ni": 66, "Si": 31, "B": 3}, "the first cell": {"vectors, Å": [[5.278, -7.971, 7.97], [-10.66, -8.043, -2.659], [7.968, -7.992, -10.682]], "atoms, Å": [["B", 1.25, -20.01, -1.32], ["B", -1.31, -11.98, -9.36], ["B", -1.44, -9.43, -6.73], ["B", 1.33, -3.98, -4.02], ["B", -1.45, -17.39, 1.27], ["B", -3.96, -6.78, -4.04], ["B", -1.25, -12.06, 1.38], ["B", 1.26, -9.32, 1.3], ["B", -4.0, -4.06, -1.31], ["B", 1.29, -11.86, 3.81], ["B", 1.29, -4.0, 1.26], ["B", 1.3, -6.64, 3.89], ["Si", 1.31, -14.66, -9.38], ["Si", 3.98, -12.02, -6.69], ["Si", 3.99, -12.01, -9.43], ["Si", 6.66, -9.34, -6.71], ["Si", 6.64, -9.36, -9.39], ["Si", -1.36, -14.62, -9.34], ["Si", 1.29, -17.34, -6.7], ["Si", 3.95, -14.71, -4.02], ["Si", 3.99, -14.67, -6.7], ["Si", 6.63, -12.02, -4.02], ["Si", 6.65, -12.0, -6.71], ["Si", -1.38, -17.35, -6.68], ["Si", -1.37, -17.35, -9.38], ["Si", 1.29, -14.67, -6.7], ["Si", 3.96, -17.34, -4.01], ["Si", 6.56, -14.7, -1.33], ["Si", 6.62, -14.66, -4.05], ["Si", 9.26, -11.99, -1.32], ["Si", 9.28, -11.99, -4.05], ["Si", 1.27, -17.36, -3.99], ["Si", 6.57, -17.32, -1.35], ["Si", 3.99, -6.67, -6.67], ["Si", 9.24, -14.64, -1.38], ["Si", 1.28, -19.99, -3.95], ["Si", 3.94, -17.45, -1.3], ["Si", 1.29, -9.35, -6.66], ["Si", -1.36, -14.65, -6.7], ["Si", 1.26, -11.99, -4.02], ["Si", 1.29, -11.99, -6.7], ["Si", 3.95, -9.32, -4.0], ["Si", 3.97, -9.32, -6.68], ["Si", -4.04, -14.68, -6.68], ["Si", -4.01, -14.59, -9.34], ["Si", -1.36, -11.96, -6.75], ["Si", 1.29, -14.67, -3.99], ["Si", 3.92, -12.01, -1.33], ["Si", 3.94, -11.98, -4.01], ["Si", 6.61, -9.31, -1.32], ["Si", 6.62, -9.3, -4.02], ["Si", -1.38, -14.68, -3.99], ["Si", 1.26, -17.41, -1.33], ["Si", 3.94, -14.68, 1.35], ["Si", 3.91, -14.69, -1.32], ["Si", 6.58, -11.98, 1.43], ["Si", 6.59, -11.98, -1.34], ["Si", -1.39, -17.37, -1.21], ["Si", -1.37, -17.36, -3.98], ["Si", 1.26, -14.72, -1.28], ["Si", 6.52, -14.65, 1.34], ["Si", -6.72, -11.96, -6.66], ["Si", 9.26, -11.97, 1.32], ["Si", -3.86, -9.42, -6.71], ["Si", -4.02, -12.01, -6.77], ["Si", -1.35, -9.35, -4.03], ["Si", 1.28, -6.6, -3.97], ["Si", -1.37, -12.0, -4.02], ["Si", 1.24, -9.34, -1.22], ["Si", 1.25, -9.3, -4.01], ["Si", 3.92, -6.64, -1.33], ["Si", 3.95, -6.61, -4.02], ["Si", -4.04, -11.99, -4.03], ["Si", -1.35, -14.7, -1.29], ["Si", 1.19, -11.98, 1.44], ["Si", 1.27, -12.0, -1.29], ["Si", 3.87, -9.31, 1.32], ["Si", 3.92, -9.31, -1.33], ["Si", -4.01, -14.66, -1.3], ["Si", -4.03, -14.68, -4.0], ["Si", -1.35, -11.99, -1.26], ["Si", 1.29, -14.7, 1.42], ["Si", 3.81, -11.95, 3.94], ["Si", 3.9, -11.98, 1.34], ["Si", 6.65, -9.36, 3.98], ["Si", 6.59, -9.32, 1.33], ["Si", -1.3, -14.63, 1.39], ["Si", -6.65, -9.37, -4.06], ["Si", -4.0, -9.28, -4.05], ["Si", -1.42, -6.58, -1.39], ["Si", -1.51, -6.64, -3.99], ["Si", 1.28, -3.99, -1.34], ["Si", -4.01, -12.02, -1.33], ["Si", -1.27, -9.32, 1.33], ["Si", -1.35, -9.36, -1.32], ["Si", 1.28, -6.64, 1.37], ["Si", 1.29, -6.63, -1.34], ["Si", -6.77, -12.03, -1.33], ["Si", -6.68, -12.0, -4.04], ["Si", -4.01, -9.33, -1.35], ["Si", 1.3, -9.37, 3.94], ["Si", 3.86, -6.62, 3.95], ["Si", 3.92, -6.64, 1.31], ["Si", -3.97, -12.01, 1.33], ["Si", -1.34, -14.67, 3.96], ["Si", 3.93, -9.31, 6.59], ["Si", 3.92, -9.32, 3.94], ["Si", -4.01, -14.7, 3.95], ["Si", -4.02, -14.69, 1.31], ["Si", -1.26, -12.03, 3.92], ["Si", -9.34, -9.39, -4.04], ["Si", -6.64, -6.69, -1.36], ["Si", -6.68, -9.36, -1.39], ["Si", 3.97, -14.66, -9.38], ["Si", -4.02, -6.6, -1.44], ["Si", -1.29, -3.99, 1.3], ["Si", -1.47, -4.04, -1.44], ["Si", -9.33, -9.42, -1.35], ["Si", -3.96, -9.36, 1.3], ["Si", 6.72, -14.69, -6.72], ["Si", -1.31, -6.69, 1.31], ["Si", 9.28, -12.04, -6.74], ["Si", 1.29, -17.34, -9.37], ["Si", -4.0, -12.0, 3.95], ["Si", 6.66, -17.4, -4.06], ["Si", -1.28, -9.39, 3.98], ["Si", 9.27, -14.66, -4.06], ["Si", 1.29, -20.02, -6.68], ["Si", -6.71, -12.03, 1.29], ["Si", 3.99, -17.38, -6.72], ["Si", 6.67, -20.0, -4.08], ["Si", 4.0, -9.35, -9.37], ["Si", 9.26, -17.36, -4.1], ["Si", 1.31, -22.62, -3.99], ["Si", 11.9, -14.64, -4.07], ["Si", 3.95, -20.0, -3.95], ["Si", -1.39, -14.64, -11.99], ["Si", 1.29, -12.02, -9.36], ["Ni", -0.04, -15.99, -10.71], ["Ni", 2.67, -13.32, -10.71], ["Ni", 5.28, -10.7, -10.75], ["Ni", -0.05, -18.69, -8.04], ["Ni", 2.65, -16.02, -8.04], ["Ni", 5.32, -13.33, -8.04], ["Ni", 8.01, -10.7, -8.08], ["Ni", 2.62, -18.68, -5.36], ["Ni", 5.32, -16.03, -5.38], ["Ni", 8.0, -13.36, -5.41], ["Ni", 5.29, -18.69, -2.69], ["Ni", 7.92, -16.0, -2.71], ["Ni", 10.6, -13.3, -2.67], ["Ni", -2.67, -13.2, -10.52], ["Ni", -2.7, -16.01, -8.03], ["Ni", -0.04, -13.3, -8.05], ["Ni", 2.67, -10.68, -8.03], ["Ni", 5.34, -7.99, -8.02], ["Ni", -0.04, -16.01, -5.34], ["Ni", 2.62, -13.34, -5.35], ["Ni", 5.31, -10.67, -5.35], ["Ni", -0.06, -18.71, -2.62], ["Ni", 2.61, -16.04, -2.65], ["Ni", 5.26, -13.35, -2.68], ["Ni", 7.94, -10.65, -2.68], ["Ni", 5.18, -16.07, 0.04], ["Ni", 7.88, -13.33, 0.0], ["Ni", -5.36, -13.33, -8.02], ["Ni", -2.67, -10.84, -8.13], ["Ni", -2.7, -13.33, -5.36], ["Ni", -0.09, -10.64, -5.4], ["Ni", 2.63, -7.99, -5.33], ["Ni", -2.7, -16.03, -2.63], ["Ni", -0.05, -13.34, -2.65], ["Ni", 2.57, -10.64, -2.66], ["Ni", 5.28, -7.97, -2.66], ["Ni", -0.07, -16.08, 0.09], ["Ni", 2.58, -13.34, 0.04], ["Ni", 5.25, -10.66, 0.0], ["Ni", 5.24, -13.26, 2.73], ["Ni", 7.9, -10.66, 2.69], ["Ni", -5.34, -10.63, -5.42], ["Ni", -2.62, -8.08, -5.37], ["Ni", -5.37, -13.35, -2.66], ["Ni", -2.69, -10.68, -2.68], ["Ni", -0.07, -7.97, -2.65], ["Ni", 2.61, -5.25, -2.71], ["Ni", -2.61, -13.31, 0.07], ["Ni", -0.05, -10.69, 0.09], ["Ni", 2.56, -7.99, 0.03], ["Ni", -2.66, -16.05, 2.59], ["Ni", 0.09, -13.38, 2.79], ["Ni", 2.53, -10.6, 2.58], ["Ni", 5.27, -7.97, 2.66], ["Ni", 5.27, -10.7, 5.23], ["Ni", -8.04, -10.73, -2.68], ["Ni", -5.3, -8.01, -2.72], ["Ni", -2.95, -5.23, -2.83], ["Ni", -5.36, -10.69, -0.02], ["Ni", -2.67, -7.97, -0.05], ["Ni", -0.02, -5.29, -0.01], ["Ni", -5.37, -13.35, 2.63], ["Ni", -2.58, -10.72, 2.59], ["Ni", 0.06, -8.02, 2.65], ["Ni", 2.55, -5.3, 2.61], ["Ni", -2.72, -13.33, 5.3], ["Ni", 0.11, -10.81, 5.29], ["Ni", 2.56, -7.95, 5.24], ["Ni", -5.38, -16.01, 5.3]]}, "notes_on_the_results": {"doubts": ["In PBEsol and LDA the cells differ so much that the value is over 15% unsure.", "In r²SCAN, PBEsol and LDA a higher range of η moves the value by over 20%."]}, "run_times": ["relaxations with the learned potential PET-MAD, and not DFT, 4 runs (207 atoms): 50 to 58 s each on 4 vCPUs (AMD EPYC).", "PBEsol test for moments, in VASP, 4 runs (207 atoms): 860 to 1,967 s each on 32 vCPUs (AMD EPYC, Intel Xeon).", "PBEsol relaxation, in VASP, 5 runs (207 atoms): 617 to 4,896 s each on 32 vCPUs (AMD EPYC, Intel Xeon).", "r²SCAN single point with optical matrix elements, in VASP, 6 runs (207 atoms): 1,464 to 2,971 s each on 32 vCPUs (AMD EPYC, Intel Xeon).", "PBEsol single point with optical matrix elements, in VASP, 6 runs (207 atoms): 966 to 1,816 s each on 32 vCPUs (AMD EPYC, Intel Xeon).", "LDA single point with optical matrix elements, in VASP, 6 runs (207 atoms): 966 to 2,823 s each on 32 vCPUs (AMD EPYC, Intel Xeon)."]}